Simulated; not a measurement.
{"formula": "CrFeRh2", "space_group": "I-4m2", "property": "optical response and colour of a metal", "method": {"name": "r²SCAN", "program": "dft", "known_error": "In our tests on 21 metals, its reflectance near 633 nm missed the measured one by 4 percentage points in the median, but by 19 to 28 in copper, TiN and AuAl₂, and in an earlier test by 38 in VN."}, "notes": ["The spectrum is that of independent particles, without local fields or spin–orbit coupling. The free electrons' damping isn't calculated, but taken as 0.1 eV. The transitions between bands are smeared by 0.1 eV, and their lifetimes, which would smooth peaks and dips, are left out.", "A reflectance is a flat surface's at normal incidence, and the colour is that of its mirror reflection in daylight. They and ε are means over polarisations. The film is free-standing and has that mean ε, and the sunlight is AM1.5G. The sphere is far smaller than the wavelength, and a value for a range is a mean over photon energy. The dip is the lowest clear local minimum from 390 to 750 nm, and its place is only rough.", "These are the figures of the magnetic order that is given, and can change much with that order. The plasma energy and colour can be far off if the moments are false.", "The lowest plasmon is taken as the first energy at which ε₁ rises through zero with an ε₂ under 2, or under 5 if that zero is sharp. The strongest peak of energy loss can lie far higher. Over 8 eV ε₁ often grazes zero, so the plasmon can be many eV wide, and another zero could have counted. Its energy hasn't been tested against measurement.", "The remaining notes are on the crystal's structure and ground state.", "r²SCAN puts the magnetic metals Cr, Fe and Co too low in energy beside many of their compounds, so one that has been made can seem unstable, most of all where that element is among its competing phases.", "r²SCAN can give a metal moments that are too large, or that the real one lacks, and can choose the wrong order."], "caution": "The crystal's structure or ground state is in some doubt; see the notes after the results.", "values": {"unscreened_plasma_energy_of_free_electrons_eV": 3.88, "least_unscreened_plasma_energy_over_polarisations_eV": 3.45, "polarisation_of_plasmon_and_onset": "along c", "lowest_plasmon_eV": 9.78, "interband_onset_eV": null, "reflectance_percent": {"450 nm": 64, "550 nm": 61, "633 nm": 65, "650 nm": 65}, "permittivity_at_633_nm": {"ε1": -4.0, "ε2": 38}, "dip_in_reflectance": {"wavelength_nm": 520, "reflectance_percent": 59}, "interband_ε2": {"0.5 eV": 61, "0.75 eV": 60, "1 eV": 55, "1.25 eV": 43, "1.5 eV": 41, "2 eV": 36, "3 eV": 25, "5 eV": 6.6}, "plasmonic_quality_−ε1/ε2_at_633_nm": 0.11, "colour_CIELAB": {"L*": 83, "a*": 3, "b*": -1, "C*": 4}, "sunlight_absorbed_by_an_opaque_piece_percent": 35, "daylight_through_a_10_nm_film_percent": 13, "width_of_hyperbolic_range_eV": 0.0, "absorption_of_a_small_sphere_in_water_um2_per_um3": {"400 to 700 nm": 8.6, "700 to 1350 nm": 3.1}, "mean_interband_ε2_from_800_to_2500_nm": 52}, "structure": {"cell": {"a": 3.742, "c": 7.697}, "sites": [["Cr", "2a", 0, 0, 0], ["Fe", "2c", 0, 0.5, 0.25], ["Rh", "2b", 0, 0, 0.5], ["Rh", "2d", 0, 0.5, 0.75]], "relaxed_in": "r²SCAN", "starting_structure": "a calculated one from the Alexandria database"}, "ground_state": {"method": "r²SCAN", "program": "dft", "energy_above_hull_meV_per_atom": 75, "magnetic_order": "ferrimagnetic"}, "notes_on_the_results": {"notes": ["The free electrons' plasma energy is 3.88 eV (3.4 across c and 4.6 along c). The plasmon is given for light polarised along c, where the crystal conducts best. With the transitions between bands, the lowest plasmon lies at 9.78 eV, where that polarisation's ε₁ rises through zero and ε₂, with the free electrons' part, is 1.9.", "For light polarised along c, the ε₂ of the transitions between bands is already over 1 at 0.3 eV, the lowest energy that is looked at, so no onset is given. A clear window, in which it stays under 1 just above the plasmon, is looked for only where the plasmon lies under 5 eV.", "At 633 nm, depending on the polarisation, it reflects 66% across c and 62% along c, a contrast of 5 points by the unrounded values.", "The absorption of a small sphere of it in water has no strong, clear peak between 0.5 and 5 eV, but rises to 74 μm² per μm³ by 5 eV. The sphere's plasmon needs ε₁ near −3.5 and a small ε₂.", "From 0.49 eV to 1.86 eV, ε₁ is negative for one polarisation and positive for another. But to count as hyperbolic it has to be larger in size than ε₂ in both, and no such range is 0.05 eV wide. Within that stretch it comes nearest at 0.62 eV, where ε is 18 + 57i across c and −23 + 74i along c.", "The remaining notes are on the crystal's structure and ground state.", "Another structure of this formula, one from OQMD in space group I4/mmm, lies 60 meV per atom below the crystal."]}, "run_times": {"this_property": ["r²SCAN single point with independent-particle optics (4 atoms, 3,888 k-points, 972-point k-mesh for the optics, 71 bands, k·p interpolation between the k-points, spin-polarised): 2.8 min on 4 vCPUs (Intel Xeon)."]}}